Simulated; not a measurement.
{"formula": "La3Ni6Sb5", "space_group": "Pmmn", "property": "orbital make-up of the electronic states", "method": {"name": "r²SCAN, with Löwdin's projections of the states", "program": "our DFT code", "known_error": "In our tests on 61 crystals, our DFT code and VASP agreed within 0.05 eV on a centre and 1 point on a share nine times in ten, but another choice of orbitals often changes a share by 10 to 60% of itself, and typically moves a centre by 0.1 eV, or by 0.3 for an early metal's d and 0.7 for a metal's p."}, "notes": ["Our DFT code projects the states on free atoms' orbitals, made orthogonal by Löwdin's method, and our own script averages over energy, so counts and shares are approximate.", "A shell's centre is the mean energy of the middle 80% of its filled states, over all its element's atoms, and its marks are the means around their 10% and 90% points. Its count includes its share of the bonds, so a formally empty shell has one too.", "Energies are from the Fermi level, and states are counted down to −12 eV, or −17 for La 5d, Sb 5s and Sb 5p. A shell may have gaps between its marks, so its centre is a mean and needn't be a level. Weight in a distant band can pull a mark far out, and the centre too.", "Densities of states are of both spins, and are converged to about 5%, except beside narrow peaks and in dips. Those at the Fermi level are averaged over about 0.1 eV, so beside a steep edge they take in its tail.", "The rest of the states lies in shells that aren't named, such as most elements' outer s, or in no orbital, as between the atoms. Most metals' empty p shells aren't projected on, so their neighbours' counts and shares take in part of that weight.", "The d shell of La is wide enough to take in part of the neighbours' states, so its weight in the filled states and at the Fermi level can be too high.", "The f shell of La is empty in the free atom, so its count is mixed in from other states, and its weight in the filled states and at the Fermi level depends much on the projection.", "These states are calculated without spin–orbit coupling, which would split Sb 5p."], "structure": {"origin_choice": 2, "cell": {"a": 4.322, "b": 12.91, "c": 10.177}, "sites": [["La", "2a", 0.25, 0.25, 0.2408], ["La", "4e", 0.25, 0.5833, 0.2521], ["Ni", "2b", 0.25, 0.75, -0.0038], ["Ni", "2b", 0.25, 0.75, 0.5115], ["Ni", "4e", 0.25, 0.0792, 0.0041], ["Ni", "4e", 0.25, 0.5738, 0.6143], ["Sb", "2a", 0.25, 0.25, 0.8761], ["Sb", "4e", 0.25, 0.1136, 0.5078], ["Sb", "4e", 0.25, 0.582, 0.8654]], "relaxed_in": "r²SCAN", "starting_structure": "a calculated one from the Alexandria database"}, "values": {"filled_shells": {"La 5d": {"electrons_per_atom": 2.3, "centre_eV": -2.62, "lower_mark_eV": null, "upper_mark_eV": -0.4}, "La 4f": {"electrons_per_atom": 0.2, "centre_eV": -1.75, "lower_mark_eV": -4.8, "upper_mark_eV": -0.2}, "Ni 3d": {"electrons_per_atom": 9.0, "centre_eV": -1.64, "lower_mark_eV": -3.1, "upper_mark_eV": -0.6}, "Sb 5s": {"electrons_per_atom": 1.5, "centre_eV": -9.94, "lower_mark_eV": -10.8, "upper_mark_eV": -6.7}, "Sb 5p": {"electrons_per_atom": 3.6, "centre_eV": -3.43, "lower_mark_eV": -5.2, "upper_mark_eV": -0.9}}, "states_at_the_fermi_level_per_eV_per_atom": 0.64, "mean_states_per_eV_per_atom_in_ranges_from_the_fermi_level": {"−1.5 to 0 eV": 1.43, "−0.3 to 0 eV": 0.84, "0 to 0.3 eV": 0.47, "0 to 1.5 eV": 0.39}, "shares_at_the_fermi_level_percent": {"Ni 3d": 50, "Sb 5p": 21, "La 5d": 20, "La 4f": 3, "Sb 5s": 1, "the rest": 5}, "states_at_the_fermi_level_per_eV_per_atom_of_its_element": {"La 5d": 0.58, "La 4f": 0.093, "Ni 3d": 0.74, "Sb 5s": 0.021, "Sb 5p": 0.38}}, "ground_state": {"method": "r²SCAN", "program": "our DFT code", "energy_above_hull_meV_per_atom": 36, "magnetic_order": "none"}, "notes_on_the_results": {"notes": ["Part of La 5d lies far down, among the s bands, which pull its lower mark down to −7.9 eV, so that isn't given as a value.", "Within 1.5 eV of the Fermi level the density of states, per eV and atom and averaged over about 0.1 eV, is highest (2.79) at the lower end of that range. Within 1.5 eV of the Fermi level it is lowest (0.27) at the upper end of that range."]}, "run_times": {"this_property": ["Our DFT code, r²SCAN single point with density of states (28 atoms, 96 k-points, 525-point k-mesh for the density of states): 4.9 min on 16 vCPUs (Intel Xeon)."]}}